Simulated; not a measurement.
{"formula": "AgInSnSe4", "space_group": "Imma", "property": "band gap", "method": {"name": "HSE06, without phonons or spin–orbit coupling, but for the values that name the coupling", "program": "dft", "known_error": "In our tests on 80 compounds of Cu or Ag, HSE06 missed the measured gap by 0.35 eV on average, and was usually too narrow."}, "notes": ["HSE06's band edges were sought on its k-mesh, at points where the ground state's bands lie at or near their edges, and where its own levels pointed to a narrower gap. So a place that symmetry doesn't fix is usually taken from those bands, and is only rough.", "The change that spin–orbit coupling makes to the gap is from HSE06 made self-consistent with it.", "Coordinates of k are in the reciprocal axes of the conventional cell."], "values": {"band_gap_eV": 0.62, "gap_type": "indirect", "valence_top_at": "near k = (0, 0.56, 0)", "conduction_bottom_at": "Γ", "least_direct_gap_eV": 0.83, "least_direct_gap_at": "Γ", "band_gap_with_spin_orbit_eV": 0.62, "least_direct_gap_with_spin_orbit_eV": 0.72}, "measured": ["Measured on AgInSnSe4 (tetragonal): band gap 0.94 eV."], "structure": {"cell": {"a": 7.981, "b": 8.007, "c": 11.278}, "sites": [["Ag", "4e", 0, 0.25, 0.6331], ["In", "4c", 0.25, 0.25, 0.25], ["Sn", "4a", 0, 0, 0], ["Se", "8h", 0, 0.0168, 0.2386], ["Se", "8i", 0.2349, 0.25, 0.004]], "relaxed_in": "r²SCAN+rVV10", "starting_structure": "a calculated one from the Alexandria database"}, "ground_state": {"method": "r²SCAN+rVV10", "program": "dft", "energy_above_hull_meV_per_atom": 0, "band_gap_eV": 0.28, "band_gap_with_spin_orbit_eV": 0.27, "magnetic_order": "none"}, "run_times": {"this_property": ["HSE06 single point with band energies, 3 runs (14 atoms): from 28 s (16 k-points, bands at 2 k-points) to 59 s (48 k-points, bands at 4 k-points) on 16 vCPUs (AMD EPYC), summing to 2.2 min.", "HSE06 single point (14 atoms, 48 k-points): 1.8 min on 16 vCPUs (AMD EPYC).", "HSE06+SOC single point with band energies (14 atoms, 16 k-points, bands at 2 k-points): 4.1 min on 32 vCPUs (AMD EPYC).", "Together these used 3.3 vCPU-hours."]}}